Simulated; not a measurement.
{"formula": "LiSr2ScB4O10", "space_group": "P2_1/c", "property": "spin–orbit splittings at the band edges", "method": {"name": "r²SCAN with spin–orbit coupling", "program": "dft", "known_error": "In our tests on 11 semiconductors with no atom heavier than tellurium, r²SCAN's split-off energies were typically 5% under the measured ones (in Carrier and Wei, arXiv:cond-mat/0403409), while its gaps are usually too narrow, and its spin splittings have had only one test against measurement (Sakano et al., arXiv:1205.3005)."}, "notes": ["The bands, and so the gap, were made self-consistent with spin–orbit coupling, with no atom moved.", "The crystal has an inversion, which with time reversal keeps every level twofold, so no band's spins are split.", "Coordinates of k are in the reciprocal axes of the conventional cell.", "The remaining notes are on the crystal's structure and ground state.", "The gap in r²SCAN is typically 20 to 30% too narrow, by our tests."], "values": {"r²SCAN_gap_without_the_coupling_eV": 5.4, "r²SCAN_gap_with_the_coupling_eV": 5.4, "valence_top_at": "near k = (0.5, 0.04, 0)", "conduction_bottom_at": "Γ", "valence_spin_splitting_meV": 0, "valence_spin_splitting_coefficient_α_eV_Å": 0, "conduction_spin_splitting_meV": 0, "conduction_spin_splitting_coefficient_α_eV_Å": 0}, "structure": {"cell": {"a": 12.531, "b": 5.229, "c": 13.812, "beta": 117.76}, "sites": [["Li", "4e", 0.0219, 0.1014, 0.401], ["Sr", "4e", 0.1679, 0.6176, 0.3502], ["Sr", "4e", 0.4702, 0.5619, 0.6229], ["Sc", "4e", 0.2526, 0.0692, 0.618], ["B", "4e", 0.1048, 0.1396, 0.2069], ["B", "4e", 0.128, 0.5812, 0.5515], ["B", "4e", 0.3572, 0.5589, 0.7731], ["B", "4e", 0.3579, 0.1107, 0.45], ["O", "4e", 0.0747, 0.0936, 0.2867], ["O", "4e", 0.1023, 0.5743, 0.6409], ["O", "4e", 0.1219, 0.6842, 0.0059], ["O", "4e", 0.1354, 0.1259, 0.6846], ["O", "4e", 0.1597, 0.1295, 0.0132], ["O", "4e", 0.3444, 0.5725, 0.8684], ["O", "4e", 0.3608, 0.0037, 0.5413], ["O", "4e", 0.3595, 0.7135, 0.2264], ["O", "4e", 0.3699, 0.1381, 0.9369], ["O", "4e", 0.3736, 0.1634, 0.2309]], "relaxed_in": "r²SCAN", "starting_structure": "a measured one from the Crystallography Open Database"}, "ground_state": {"method": "r²SCAN", "program": "dft", "energy_above_hull_meV_per_atom": 0, "magnetic_order": "none"}, "notes_on_the_results": {"notes": ["Without the coupling, neither edge is a threefold level that lies clear of the other bands, so no split-off energy is given."]}, "run_times": {"this_property": ["r²SCAN+SOC single point with band energies (72 atoms, 15 k-points, with a search for the band edges over many further k-points): 89 s on 16 vCPUs (Intel Xeon)."]}}